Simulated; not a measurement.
{"formula": "Ag6SbF12", "space_group": "R-3", "property": "orbital make-up of the electronic states", "method": {"name": "r²SCAN, with Löwdin's projections of the states", "program": "our DFT code", "known_error": "In our tests on 61 crystals, our DFT code and VASP agreed within 0.05 eV on a centre and 1 point on a share nine times in ten, but another choice of orbitals often changes a share by 10 to 60% of itself, and typically moves a centre by 0.1 eV, or by 0.3 for an early metal's d and 0.7 for a metal's p."}, "notes": ["Our DFT code projects the states on free atoms' orbitals, made orthogonal by Löwdin's method, and our own script averages over energy, so counts and shares are approximate.", "A shell's centre is the mean energy of the middle 80% of its filled states, over all its element's atoms, and its marks are the means around their 10% and 90% points. Its count includes its share of the bonds, so a formally empty shell has one too.", "What a shell has below the lowest energy that is counted, as in the 2s bands of N, O and F, is left out, so its count can be short.", "Energies are from the Fermi level, and states are counted down to −12 eV, or −17 for Sb 5s. A shell may have gaps between its marks, so its centre is a mean and needn't be a level. Weight in a distant band can pull a mark far out, and the centre too.", "Densities of states are of both spins, and are converged to about 5%, except beside narrow peaks and in dips. Those at the Fermi level are averaged over about 0.1 eV, so beside a steep edge they take in its tail.", "The rest of the states lies in shells that aren't named, such as most elements' outer s, or in no orbital, as between the atoms. Most metals' empty p shells aren't projected on, so their neighbours' counts and shares take in part of that weight.", "These states are calculated without spin–orbit coupling, which would split Sb 5p.", "The remaining notes are on the crystal's structure and ground state.", "Without a U, r²SCAN can turn an insulating oxide or halide with moments into a metal.", "r²SCAN can give a metal moments that are too large, or that the real one lacks, and can choose the wrong order."], "caution": "The crystal's structure or ground state is in some doubt; see the notes after the results.", "structure": {"cell": {"a": 10.209, "c": 9.985}, "sites": [["Ag", "18f", 0.0311, 0.2402, 0.6384], ["Sb", "3a", 0, 0, 0], ["F", "18f", 0.0158, 0.2316, 0.3947], ["F", "18f", 0.0622, 0.1738, 0.8905]], "relaxed_in": "r²SCAN", "starting_structure": "a calculated one from the Alexandria database"}, "values": {"filled_shells": {"Ag 4d": {"electrons_per_atom": 9.8, "centre_eV": -1.47, "lower_mark_eV": -3.4, "upper_mark_eV": -0.6}, "Sb 5s": {"electrons_per_atom": 0.6, "centre_eV": -10.8, "lower_mark_eV": -10.9, "upper_mark_eV": -9.6}, "Sb 5p": {"electrons_per_atom": 0.8, "centre_eV": -7.66, "lower_mark_eV": -7.8, "upper_mark_eV": -6.0}, "F 2p": {"electrons_per_atom": 5.6, "centre_eV": -4.83, "lower_mark_eV": -6.8, "upper_mark_eV": -2.5}}, "states_at_the_fermi_level_per_eV_per_atom": 0.35, "mean_states_per_eV_per_atom_in_ranges_from_the_fermi_level": {"−1.5 to 0 eV": 1.26, "−0.3 to 0 eV": 0.56, "0 to 0.3 eV": 0.18, "0 to 1.5 eV": 0.04}, "shares_at_the_fermi_level_percent": {"Ag 4d": 68, "F 2p": 27, "the rest": 5}, "states_at_the_fermi_level_per_eV_per_atom_of_its_element": {"Ag 4d": 0.76, "Sb 5s": 0.006, "Sb 5p": 0.005, "F 2p": 0.15}}, "ground_state": {"method": "r²SCAN", "program": "our DFT code", "energy_above_hull_meV_per_atom": 34, "magnetic_order": "ferromagnetic", "kind_of_order_is_decided_in_this_method": false}, "notes_on_the_results": {"notes": ["Within 1.5 eV of the Fermi level the density of states, per eV and atom and averaged over about 0.1 eV, is highest (3.97) at the lower end of that range. Unaveraged, it is under 0.002, as in a gap or a very light band, from about +0.23 to +1.18 eV.", "The remaining notes are on the crystal's structure and ground state.", "The magnetic order is undecided, since a rougher run with opposed spins, which are slight within the atomic spheres, ended near or below parallel spins and wasn't followed up.", "The ground state's Fermi level lies about 0.2 eV below a gap of about 0.9 eV, with 1 hole between them for every 19 atoms."]}, "run_times": {"this_property": ["Our DFT code, r²SCAN single point with density of states (19 atoms, 6×6×6 k-mesh, 10×10×10 k-mesh for the density of states, spin-polarised): 81 s on 16 vCPUs (AMD EPYC)."]}}